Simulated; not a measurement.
{"title": "A matched pair for the selective deposition of Mo: MoO₂Cl₂, with SiMe₃(NMe₂) as the inhibitor, on Cu(110) and on HfO₂", "precursor": "MoO₂Cl₂ [dichlorodioxomolybdenum]", "inhibitor": "SiMe₃(NMe₂) [(dimethylamino)trimethylsilane]", "co-reactant": "H₂ [hydrogen]", "series": ["Selective deposition: MoO₂Cl₂ [dichlorodioxomolybdenum], after SiMe₃(NMe₂) [(dimethylamino)trimethylsilane], on two surfaces. The first is each member in turn, and the second is amorphous HfO₂ with 6.7 OH per nm²"], "method": "Plane-wave PAW DFT, on periodic slabs. Learned potentials quenched any glass and proposed the poses and paths, and r²SCAN+rVV10 refined the lowest, so it gives the structures, bond lengths and charges. The other functionals' energies are single points on those structures, with hybrids only where the slab has a gap. A lower pose or path may exist, and only a few sorts of first reaction were searched. On a layer those were up to three sorts at what is left of the surface, and one attack on the inhibitor.", "known_errors": "Such calculations failed our test of whether they predict a measured selectivity. A kinetic rule, which we fixed beforehand, turned their energies into a call of growth on one surface, on the other, or with no selectivity. It was right for 22 of 50 published cases (44%), where always saying “no selectivity” is right for 25. Of the 25 selective cases it got 6 and had 3 backwards, and it called 9 of the other 25 selective. Where all the functionals agreed it was right for 19 of 38. On 24 further cases it got 11, as does that same guess. This tests the slabs, the energies and that rule together, and says nothing of any one energy's accuracy. The simpler comparisons of rates that are given here weren't tested themselves, and neither they nor the methods' agreement should be read as a forecast of whether or where a film grows. Each surface is one small, ideal patch, which is taken to stay as it is. A rate is that of the most reactive site that was found, however scarce, so a face with few such sites can seem as reactive as one with many. Steps, grain boundaries, dirt, later reactions, the precursor's decomposition in the gas and the growth of nuclei are left out, so a ratio of first steps' rates isn't a film's selectivity. This method's transition states missed our check against measurements: r²SCAN+rVV10 put 18 of 19, mostly of small molecules on silicon and metals, lower against the gas than experiments do, and was off by 0.38 eV on average (76% of their mean size, or 3.7 decades in a rate at 250 °C), and rev-vdW-DF2 by 0.30 eV (59%). A second check judged r²SCAN+rVV10's mean errors by pass marks that we fixed beforehand. Its measurements are mostly of small molecules, and its desorptions mostly of weakly bound ones, near 200 K. The 55 free-energy barriers to desorption from metals were 22% off, mostly too high, which passes, but is no better than guessing one value for all (rev-vdW-DF2 was 30% off, mostly too low, and misses). Without Au and Ag r²SCAN+rVV10's error is 32%, which would miss. The 31 on bare oxides and graphite were 18% off, which passes (rev-vdW-DF2 was 29% off, and misses). The 20 prefactors of desorption were 1.5 decades off, mostly too high, which only just passes, but is no better than guessing one value for all. The 16 free-energy barriers to a first reaction on metals were 26% off, mostly too low, which misses (rev-vdW-DF2 was 26% off, mostly too low, and misses). The 14 free-energy barriers to a layer's decomposition on metals were 51% off, mostly too high, which misses, and is no better than guessing one value for all (rev-vdW-DF2 was 50% off, and misses). The worst was four times too high, in a perfect layer that left its fragments no free site, and 3 more layers gave no value. The 10 chances that a precursor reacts at a collision were 4.2 decades off, too high in 8, which misses, and is no better than guessing one value for all (rev-vdW-DF2 was 4.0 decades off, too high in 8, and misses). About half of those references are our estimates from the dose that saturates a face, whereas the calculation is for its best site. The 12 chances that H₂ or CH₄ reacts at a collision with a metal were 1.6 decades off, too high in 12, which passes (rev-vdW-DF2 was 1.0 decades off, too high in 10, and passes). The 43 full layers' densities were 27% off, which misses. On metals the outcome was right for 42 of 43 molecules that react on heating, and 18 of 27 that leave whole, which misses. Another 5 of its slowest cases hadn't ended. No rate was checked for a precursor of Mo, Ru or Hf, on a native oxide, or for any precursor on a layer.", "definitions": "Energies are electronic ones, in eV, with no zero-point term. A binding energy, a top and a reaction energy count from the surface and the molecule apart, and are negative where they lie lower. A reaction's top is its highest saddle, or what stands in for one, and its products may lie higher still. Its barrier is that top above the whole molecule's bound state, as it's given. No barrier was searched between that state and the gas or a path's start, so the desorption barrier is taken as the binding's size. A reaction's values are those of the site where its path was followed, and its product may lie lower at another. A table of the fastest reaction's rates takes each method's own fastest at each temperature. But on a layer each reaction's way in from the gas was followed too, and gives the top where it's the harder step. A layer's loss counts from the intact layer, with any co-reactant apart. It's that of one of the better-held molecules, so a weaker one may go sooner, and the last ones later. A method that has no value for it is given r²SCAN+rVV10's in the fates. Those and the uptakes are a freshly dosed layer's, before any co-reactant. A star marks what is bound to the surface, and ·H a molecule or ligand that has taken up a hydrogen.", "rates": {"about": "Rates are by transition-state theory, from each named method's energies on r²SCAN+rVV10's structures, with a value for each temperature. The spread is the range of the methods' logarithms. rev-vdW-DF2 and optB88-vdW are close kin, so their agreement shows little. Gases are ideal, with their translation, rigid rotation, symmetry number and spin. Calculated vibrations are r²SCAN+rVV10's harmonic ones, of the whole molecule and of the surface's light atoms that it engages. A small imaginary one counts as real, and any under 50 cm⁻¹ is raised to that. Vibrations from the clean face are r²SCAN+rVV10's harmonic ones for the same sort of state without the inhibitor, so they leave out any entropy that crowding takes. Estimated vibrations come from a rule of ours, which turns a gas's rigid motions into soft vibrations and is fitted to calculated ones, so their prefactors are only typical ones. On 919 calculated states, most of them outside that fit, it misses the free energy's thermal part by 12% on average (about 13-fold in a rate at 280 °C), and by far more with bulky ligands, so it's shifted to match a like calculated state where there is one. Every site is taken to cover 0.2 nm², to match the calculated one, to ignore its neighbours and to trap each molecule that strikes it while it's empty. Desorption follows from that by detailed balance. “At once” marks a constant over kT/h, about 10¹³ s⁻¹, where this theory fails and no spread is given. A reaction's rate is how fast an unreacted site is converted for good, if that were its only reaction. A product can fall back until its by-product leaves, or until a further step uses it up, which is assumed to take a second. Only the time that a site spends unreacted is counted, so a rate can exceed that step's. A reaction with no barrier, whose product lies below the bound molecule, is taken straight from the gas, with no wait as that molecule, so its rate is an upper limit. A layer's group that leaves as a molecule counts as lost only once it's in the gas. An H atom that splits off an arriving molecule on a metal is assumed not to return. The rate includes the wait for a molecule, so it can't exceed the collisions, and methods that all reach that limit may still differ on the barrier. Tunnelling, other conformers and a weakly bound molecule's free gliding are left out, so the spread isn't the whole error. These are single steps on an ideal face, and not rates of growth.", "celsius": [250, 400, 550], "pressures_Pa": {"precursor": 10, "inhibitor": 100, "co-reactant": 100}}, "surfaces": {"Cu(110)": {"is": "bare Cu(110)", "work_function_eV": {"r²SCAN+rVV10": 4.54}}, "HfO₂": {"is": "amorphous HfO₂ with 6.7 OH per nm²", "note": "This is one patch of 1.2 nm² of one glass, whose sites differ from each other and from other patches'.", "slab's_band_edges_from_the_vacuum_eV": {"r²SCAN+rVV10": {"highest_filled": -5.69, "lowest_empty": -1.4}, "HSE06-D3(BJ)": {"highest_filled": -6.39, "lowest_empty": -1.07}}}}, "precursor_on_the_clean_surfaces": {"Cu(110)": {"cell": "1.08 nm², 72 atoms before the gas, 4×4 k-points and 540 eV", "doubts": ["Some of these results are doubtful; see the notes after them."], "whole_molecule": {"held_by": "4 bonds between its Cl and the face's Cu, 5 bonds between its Mo and the face's Cu and 2 bonds between its O and the face's Cu", "shortest_distances_Å": {"its Cl to the face's Cu": 2.25, "its Mo to the face's Cu": 2.68, "its O to the face's Cu": 1.94}, "its_most_stretched_bond": "Mo–Cl, by 19%", "bader_charge_of_the_bound_molecule_e": -1.21, "binding_energy_eV": {"r²SCAN+rVV10": -2.91, "rev-vdW-DF2": -2.04, "optB88-vdW": -2.02, "spread": "0.89 eV (31%)"}, "vibrations": "calculated", "desorption": {"log10_prefactor_per_second_at_400_C": 17.3, "log10_rate_constant_per_second": {"r²SCAN+rVV10": [-9.5, -3.5, 0.3], "rev-vdW-DF2": [-1.2, 3.0, 5.6], "optB88-vdW": [-1.0, 3.1, 5.7], "spread": [8.5, 6.6, 5.4]}}}, "fastest_reaction_by_r²SCAN+rVV10_at_400_C": {"equation": "MoO₂Cl₂ → MoO₂Cl* + Cl*", "doubts": ["Some of these results are doubtful; see the notes after them."], "sort": "scission of its Mo–Cl bond", "bader_charge_of_the_gas's_atoms_at_its_end_e": -1.32, "reaction_energy_eV": {"r²SCAN+rVV10": -3.12, "rev-vdW-DF2": -2.2, "optB88-vdW": -2.19, "spread": "0.93 eV (30%)"}, "vibrations": "calculated", "notes_on_the_results": {"doubts": ["No barrier was found on the path to its product, so its rate is an upper limit.", "Its reaction energy is that of a lower form of the product, to which no way was calculated."]}}, "notes_on_the_results": {"doubts": ["The single point of the bound molecule has a force of 0.23 eV/Å, where the run that made its structure had 0.02. That run had no spin, and the single point has moments."]}}, "HfO₂": {"cell": "1.19 nm², 105 atoms before the gas, 1×1 k-points and 540 eV", "doubts": ["Some of these results are doubtful; see the notes after them."], "whole_molecule": {"held_by": "2 bonds between its Mo and the face's O, 1 bond between its O and the face's Hf, 1 hydrogen bond between its Cl and the face's H and 1 hydrogen bond between its O and the face's H", "shortest_distances_Å": {"its Mo to the face's O": 2.07, "its O to the face's Hf": 2.21, "its Cl to the face's H": 2.14}, "its_most_stretched_bond": "Mo–Cl, by 9%", "bader_charge_of_the_bound_molecule_e": -0.22, "binding_energy_eV": {"r²SCAN+rVV10": -1.92, "rev-vdW-DF2": -1.5, "optB88-vdW": -1.7, "HSE06-D3(BJ)": -1.88, "ωB97M-V": -1.86, "spread": "0.42 eV (22%)"}, "vibrations": "calculated", "desorption": {"log10_prefactor_per_second_at_400_C": 18.1, "log10_rate_constant_per_second": {"r²SCAN+rVV10": [0.8, 4.7, 7.1], "rev-vdW-DF2": [4.8, 7.8, 9.7], "optB88-vdW": [3.0, 6.4, 8.5], "HSE06-D3(BJ)": [1.3, 5.0, 7.4], "ωB97M-V": [1.4, 5.1, 7.5], "spread": [4.0, 3.1, 2.6]}}}, "fastest_reaction_by_r²SCAN+rVV10_at_400_C": {"equation": "O–H* + MoO₂Cl₂ → O–MoO₂Cl* + HCl", "doubts": ["Some of these results are doubtful; see the notes after them."], "sort": "exchange of its Cl with the face's O–H", "lengths_at_its_top_Å": {"O–H, parting": 1.37, "H–Cl, forming": 1.44, "Mo–O, forming": 1.89}, "reaction_energy_with_the_by_product_in_the_gas_eV": {"r²SCAN+rVV10": -1.02, "rev-vdW-DF2": -0.77, "optB88-vdW": -0.89, "HSE06-D3(BJ)": -1.1, "ωB97M-V": -1.01, "spread": "0.33 eV (32%)"}, "the_same_with_the_product_settled_to_a_lower_form_which_the_rates_do_not_use_eV": {"r²SCAN+rVV10": -1.22, "rev-vdW-DF2": -0.93, "optB88-vdW": -1.05, "HSE06-D3(BJ)": -1.31, "ωB97M-V": -1.21, "spread": "0.38 eV (31%)"}, "desorption_barrier_of_the_by_product_eV": {"r²SCAN+rVV10": 0.36, "rev-vdW-DF2": 0.33, "optB88-vdW": 0.36, "HSE06-D3(BJ)": 0.38, "ωB97M-V": 0.28, "spread": "0.10 eV (28%)"}, "vibrations": "calculated", "log10_prefactor_per_second_at_400_C": 12.4, "notes_on_the_results": {"doubts": ["An approximate top stands in for its transition state, so its rate is rough.", "Its top is a saddle that a separate search of ours found, and wasn't converged again here."]}}, "other_reactions": [{"equation": "MoO₂Cl₂ → MoO₂Cl* + Cl*", "doubts": ["Some of these results are doubtful; see the notes after them."], "r²SCAN+rVV10": {"reaction_energy_eV": -1.87}, "notes_on_the_results": {"doubts": ["At 400 °C its product mostly falls back.", "One of its bonds parts where no saddle was located, so its saddle is that of another stage.", "Its saddle is very loose, or another motion's."]}}, {"equation": "O–H* + MoO₂Cl₂ → O–MoOCl₂(OH)*", "doubts": ["Some of these results are doubtful; see the notes after them."], "r²SCAN+rVV10": {"reaction_energy_eV": -1.96}, "notes_on_the_results": {"doubts": ["At 400 °C its product mostly falls back.", "Its reaction energy is that of a lower form of the product, to which no way was calculated."]}}], "notes_on_the_results": {"doubts": ["D3's coefficients for Mo switch near these structures, by a step of about 0.09 eV for each such atom, so HSE06-D3(BJ)'s values are less sure."]}}}, "inhibitor_on_the_clean_surfaces": {"Cu(110)": {"cell": "1.08 nm², 72 atoms before the gas, 4×4 k-points and 510 eV", "whole_molecule": {"held_by": "1 bond between its N and the face's Cu", "shortest_distances_Å": {"its N to the face's Cu": 2.16}, "its_most_stretched_bond": "Si–N, by 4%", "bader_charge_of_the_bound_molecule_e": 0.0, "binding_energy_eV": {"r²SCAN+rVV10": -1.29, "rev-vdW-DF2": -0.92, "optB88-vdW": -1.04, "spread": "0.37 eV (29%)"}, "vibrations": "calculated", "desorption": {"log10_prefactor_per_second_at_400_C": 17.8, "log10_rate_constant_per_second": {"r²SCAN+rVV10": [6.3, 8.9, 10.5], "rev-vdW-DF2": [9.9, 11.7, 12.8], "optB88-vdW": [8.8, 10.8, 12.0], "spread": [3.6, 2.8, 2.3]}}}, "fastest_reaction_by_r²SCAN+rVV10_at_400_C": {"equation": "SiMe₃(NMe₂) → C₅H₁₄NSi* + H*, by C–H scission", "doubts": ["Some of these results are doubtful; see the notes after them."], "sort": "scission of one of its C–H bonds", "lengths_at_its_top_Å": {"C–H, parting": 1.67}, "bader_charge_of_the_gas's_atoms_at_its_end_e": -0.67, "reaction_energy_eV": {"r²SCAN+rVV10": -1.37, "rev-vdW-DF2": -0.79, "optB88-vdW": -0.83, "spread": "0.58 eV (42%)"}, "vibrations": "calculated", "log10_prefactor_per_second_at_400_C": 12.1, "notes_on_the_results": {"doubts": ["By r²SCAN+rVV10 at 400 °C its H could return within a second, so its rate holds only if that H is carried off.", "Its reaction energy is that of a lower form of the product, to which no way was calculated."]}}, "other_reactions": [{"equation": "SiMe₃(NMe₂) → SiMe₃* + NMe₂*", "doubts": ["Some of these results are doubtful; see the notes after them."], "r²SCAN+rVV10": {"reaction_energy_eV": -1.12}, "notes_on_the_results": {"doubts": ["At 400 °C its product mostly falls back.", "Another proposed path, which might be lower, came to nothing in DFT."]}}]}, "HfO₂": {"cell": "1.19 nm², 105 atoms before the gas, 1×1 k-points and 540 eV", "whole_molecule": {"held_by": "1 bond between its N and the face's Hf", "shortest_distances_Å": {"its N to the face's Hf": 2.73}, "its_most_stretched_bond": "Si–N, by 4%", "bader_charge_of_the_bound_molecule_e": 0.02, "binding_energy_eV": {"r²SCAN+rVV10": -1.17, "rev-vdW-DF2": -0.89, "optB88-vdW": -1.18, "HSE06-D3(BJ)": -1.27, "ωB97M-V": -1.31, "spread": "0.42 eV (36%)"}, "vibrations": "calculated", "desorption": {"log10_prefactor_per_second_at_400_C": 19.1, "log10_rate_constant_per_second": {"r²SCAN+rVV10": [9.3, 11.5, 12.9], "rev-vdW-DF2": [12.1, "at once", "at once"], "optB88-vdW": [9.3, 11.5, 12.8], "HSE06-D3(BJ)": [8.4, 10.8, 12.3], "ωB97M-V": [8.0, 10.5, 12.0], "spread": [4.1, null, null]}}}, "fastest_reaction_by_r²SCAN+rVV10_at_400_C": {"equation": "O–H* + SiMe₃(NMe₂) → O–SiMe₃* + HNMe₂", "sort": "exchange of its NMe₂ with the face's O–H", "lengths_at_its_top_Å": {"O–H, parting": 1.67, "H–N, forming": 1.04, "Si–O, forming": 1.85}, "reaction_energy_with_the_by_product_in_the_gas_eV": {"r²SCAN+rVV10": -0.96, "rev-vdW-DF2": -0.85, "optB88-vdW": -0.94, "HSE06-D3(BJ)": -1.02, "ωB97M-V": -0.95, "spread": "0.17 eV (18%)"}, "desorption_barrier_of_the_by_product_eV": {"r²SCAN+rVV10": 0.95, "rev-vdW-DF2": 0.84, "optB88-vdW": 1.01, "HSE06-D3(BJ)": 0.97, "ωB97M-V": 0.93, "spread": "0.17 eV (18%)"}, "vibrations": "calculated", "log10_prefactor_per_second_at_400_C": 11.7}, "other_reactions": [{"equation": "SiMe₃(NMe₂) → SiMe₃* + NMe₂*, with further changes of bonds", "doubts": ["Some of these results are doubtful; see the notes after them."], "r²SCAN+rVV10": {"reaction_energy_eV": -1.41}, "notes_on_the_results": {"doubts": ["Bonds other than its own changed too, and the energies include that.", "Its reaction energy is that of a lower form of the product, to which no way was calculated."]}}]}}, "inhibitor_layers": {"Cu(110)": {"form": "a layer of SiC₅H₁₄N from SiMe₃(NMe₂), held by C–Cu and N–Cu bonds (SiMe₃(NMe₂) → SiC₅H₁₄N* + ½ H₂)", "molecules_in_the_cell": 2, "molecules_per_nm2": 1.9, "height_Å": 5.2, "bonds_to_the_face": {"C–Cu": {"for_each_molecule": 1.5, "mean_Å": 2.09}, "N–Cu": {"for_each_molecule": 1.0, "mean_Å": 2.1}}, "share_of_the_face_hidden_from_above": 0.78, "widest_opening_from_above_Å": 2.9, "widest_opening_with_one_missing_Å": 6.5, "energy_of_adding_the_first_eV": {"r²SCAN+rVV10": -1.01, "rev-vdW-DF2": -0.56, "optB88-vdW": -0.63, "spread": "0.45 eV (45%)"}, "loss_by_heat": {"equation": "C₅H₁₄NSi* → CH₂* + C₄H₁₂NSi*", "doubts": ["Only the scission of one of each molecule's Si–C bonds was searched. Its other bonds may part far sooner.", "Some of these results are doubtful; see the notes after them."], "reaction_energy_eV": {"r²SCAN+rVV10": 1.19, "rev-vdW-DF2": 1.17, "optB88-vdW": 1.27, "spread": "0.10 eV (8%)"}, "vibrations": "calculated and estimated", "log10_rate_of_crossing_its_top_per_molecule_per_second": {"r²SCAN+rVV10": [0.2, 3.2, 5.1], "rev-vdW-DF2": [0.7, 3.6, 5.4], "optB88-vdW": [0.2, 3.2, 5.1], "spread": [0.5, 0.4, 0.3]}, "notes_on_the_results": {"doubts": ["By r²SCAN+rVV10 at 400 °C its product mostly falls back, so its rate of crossing is an upper limit on its decomposing by this path.", "Its saddle is very loose, or another motion's.", "In C₅H₁₄NSi* → CH₂* + C₄H₁₂NSi* nothing was followed to the gas. Its products lie where the path ended, which may be far above their lowest places. So the molecule may decompose nearly as fast as it crosses that top."]}}}, "HfO₂": {"height_Å": 3.5, "bonds_to_the_face": {"Si–O": {"for_each_molecule": 1.0, "mean_Å": 1.66}}, "share_of_the_face_hidden_from_above": 0.76, "widest_opening_from_above_Å": 3.5, "widest_opening_with_one_missing_Å": 5.1, "face's_protons_left_in_the_cell": {"O–H": 5}, "energy_of_adding_the_first_eV": {"r²SCAN+rVV10": -1.02, "rev-vdW-DF2": -0.89, "optB88-vdW": -1.01, "HSE06-D3(BJ)": -1.08, "ωB97M-V": -1.03, "spread": "0.19 eV (19%)"}, "loss_by_heat": {"equation": "C₃H₉OSi* + H* → C₃H₁₀OSi", "note": "In r²SCAN+rVV10 its top is crossed far faster than this, and the rate is set by the escape of what leaves.", "reaction_energy_with_the_by_product_adsorbed_eV": {"r²SCAN+rVV10": 0.79, "rev-vdW-DF2": 0.72, "optB88-vdW": 0.72, "HSE06-D3(BJ)": 0.78, "ωB97M-V": 0.82, "spread": "0.10 eV (13%)"}, "reaction_energy_with_the_by_product_in_the_gas_eV": {"r²SCAN+rVV10": 2.28, "rev-vdW-DF2": 2.02, "optB88-vdW": 2.25, "HSE06-D3(BJ)": 2.31, "ωB97M-V": 2.36, "spread": "0.34 eV (15%)"}, "vibrations": "calculated", "log10_rate_per_molecule_per_second": {"r²SCAN+rVV10": [-2.8, 1.8, 4.7], "rev-vdW-DF2": [-0.3, 3.8, 6.3], "optB88-vdW": [2.0, 4.9], "HSE06-D3(BJ)": [-3.1, 1.6, 4.5], "ωB97M-V": [-3.6, 1.2, 4.2]}}, "loss_by_H₂": {"equation": "C₃H₉OSi* + H₂ → C₃H₁₀OSi + H*", "reaction_energy_with_the_by_product_in_the_gas_eV": {"r²SCAN+rVV10": 2.01, "rev-vdW-DF2": 1.93, "optB88-vdW": 2.15, "HSE06-D3(BJ)": 1.98, "ωB97M-V": 1.98, "spread": "0.22 eV (11%)"}, "vibrations": "calculated", "log10_rate_per_molecule_per_second": {"r²SCAN+rVV10": [-12.2, -8.9, -6.7], "rev-vdW-DF2": [-12.3, -8.9, -6.8], "optB88-vdW": [-12.9, -9.3, -7.1], "HSE06-D3(BJ)": [-12.2, -8.8, -6.7], "ωB97M-V": [-13.1, -9.6, -7.3], "spread": [0.9, 0.8, 0.6]}}}}, "precursor_on_a_full_layer": {"Cu(110)": {"note": "These take the layer as given, though r²SCAN+rVV10 doesn't show it to stay at 250 or 400 or 550 °C.", "cell": "1.08 nm², with 114 atoms in the slab and its layer, 2×2 k-points and a cutoff of 540 eV", "not_searched": ["No further reaction was searched, since in the learned potential the precursor reacts freely with the face itself."], "whole_molecule": {"held_by": "bonding of its Mo to an inhibitor's C and bonding of its O to the face's Cu", "shortest_distances_Å": {"its O to the face's Cu": 1.89, "its Mo to an inhibitor's C": 2.18}, "height_of_its_Mo_above_the_undisturbed_layer's_highest_heavy_atom_Å": -1.2, "bader_charge_of_the_bound_molecule_e": -0.64, "binding_energy_eV": {"r²SCAN+rVV10": -1.8, "rev-vdW-DF2": -1.33, "optB88-vdW": -1.51, "spread": "0.47 eV (26%)"}, "vibrations": "estimated", "desorption": {"log10_prefactor_per_second_at_400_C": 17.2, "log10_rate_constant_per_second": {"r²SCAN+rVV10": [1.0, 4.6, 6.9], "rev-vdW-DF2": [5.5, 8.2, 9.8], "optB88-vdW": [3.8, 6.8, 8.7], "spread": [4.5, 3.6, 2.9]}}}}, "HfO₂": {"note": "These take the layer as given, though r²SCAN+rVV10 doesn't show it to stay at 400 or 550 °C.", "cell": "1.19 nm², with 141 atoms in the slab and its layer, 1×1 k-points and a cutoff of 540 eV", "not_searched": ["The clean face's reaction O–H* + MoO₂Cl₂ → O–MoOCl₂(OH)* wasn't searched here."], "whole_molecule": {"held_by": "bonding of its Mo to the face's O and hydrogen bonding of its O to the face's H", "shortest_distances_Å": {"its O to the face's H": 1.75, "its Mo to the face's O": 2.07}, "height_of_its_Mo_above_the_undisturbed_layer's_highest_heavy_atom_Å": -3.2, "bader_charge_of_the_bound_molecule_e": -0.25, "binding_energy_eV": {"r²SCAN+rVV10": -1.19, "rev-vdW-DF2": -0.83, "optB88-vdW": -1.09, "HSE06-D3(BJ)": -1.43, "spread": "0.60 eV (50%)"}, "vibrations": "estimated", "desorption": {"log10_prefactor_per_second_at_400_C": 17.8, "log10_rate_constant_per_second": {"r²SCAN+rVV10": [6.8, 9.2, 10.8], "rev-vdW-DF2": [10.3, 12.0, 13.0], "optB88-vdW": [7.7, 10.0, 11.4], "HSE06-D3(BJ)": [4.5, 7.5, 9.4], "spread": [5.8, 4.5, 3.6]}}}, "fastest_reaction_by_r²SCAN+rVV10_at_400_C": {"equation": "O–H* + MoO₂Cl₂ → O–MoO₂Cl* + HCl", "doubts": ["Some of these results are doubtful; see the notes after them."], "sort": "exchange of its Cl with the face's O–H", "lengths_at_its_top_Å": {"O–H, parting": 2.22, "H–Cl, forming": 1.3, "Mo–O, forming": 1.89}, "reaction_energy_with_the_by_product_in_the_gas_eV": {"r²SCAN+rVV10": -0.33, "rev-vdW-DF2": -0.16, "optB88-vdW": -0.36, "HSE06-D3(BJ)": -0.64, "spread": "0.48 eV (145%)"}, "vibrations": "calculated and from the clean face and estimated", "log10_prefactor_per_second_at_400_C": 13.2, "notes_on_the_results": {"doubts": ["Its saddle wasn't followed down to the reactants and the products.", "In the learned potential its products didn't keep the equation's bonds while they lay together on the surface, so only their energy apart is given.", "Other bonds changed too, or an inhibitor was pushed up, and the energies include that."]}}, "other_reactions": [{"equation": "MoO₂Cl₂ → MoO₂Cl* + Cl*", "doubts": ["Some of these results are doubtful; see the notes after them."], "notes_on_the_results": {"doubts": ["At 400 °C its product mostly falls back.", "Other bonds changed too, or an inhibitor was pushed up, and the energies include that."]}}, {"equation": "O–[C₃H₉Si]* + MoO₂Cl₂ → O–MoOCl₂(O[C₃H₉Si])*, where the inhibitor's group is in square brackets", "doubts": ["Some of these results are doubtful; see the notes after them."], "notes_on_the_results": {"doubts": ["At 400 °C its product mostly falls back.", "Its saddle wasn't followed down to the reactants and the products."]}}]}}, "precursor_on_a_layer_with_one_molecule_missing": {"Cu(110)": {"note": "These take the layer as given, though r²SCAN+rVV10 doesn't show it to stay at 250 or 400 or 550 °C.", "cell": "1.08 nm², with 93 atoms in the slab and its layer, 2×2 k-points and a cutoff of 540 eV", "not_searched": ["No further reaction was searched, since in the learned potential the precursor reacts freely with the face itself."], "whole_molecule": {"held_by": "bonding of its Mo to the face's Cu, bonding of its Cl to the face's Cu and bonding of its O to the face's Cu", "shortest_distances_Å": {"its O to the face's Cu": 1.95, "its Cl to the face's Cu": 2.25, "its Mo to the face's Cu": 2.54}, "height_of_its_Mo_above_the_undisturbed_layer's_highest_heavy_atom_Å": -2.8, "bader_charge_of_the_bound_molecule_e": -1.22, "binding_energy_eV": {"r²SCAN+rVV10": -2.77, "rev-vdW-DF2": -1.97, "optB88-vdW": -2.01, "spread": "0.80 eV (29%)"}, "vibrations": "estimated", "desorption": {"log10_prefactor_per_second_at_400_C": 17.2, "log10_rate_constant_per_second": {"r²SCAN+rVV10": [-8.4, -2.7, 0.9], "rev-vdW-DF2": [-0.6, 3.4, 5.9], "optB88-vdW": [-1.0, 3.0, 5.6], "spread": [7.8, 6.1, 5.0]}}}, "fastest_reaction_by_r²SCAN+rVV10_at_400_C": {"equation": "MoO₂Cl₂ → MoO₂Cl* + Cl*", "doubts": ["Some of these results are doubtful; see the notes after them."], "sort": "scission of its Mo–Cl bond", "reaction_energy_eV": {"r²SCAN+rVV10": -3.55, "rev-vdW-DF2": -2.63, "optB88-vdW": -2.66, "spread": "0.92 eV (26%)"}, "vibrations": "from the clean face and estimated", "notes_on_the_results": {"doubts": ["No barrier was found on the path to its product, so its rate is an upper limit.", "That nothing hinders its way from the gas is the learned potential's finding alone.", "Its product is a lower form that another search met, perhaps at another place, and no path to that form was searched.", "The search moved inhibitors by up to 2.3 Å across the face, and the energies include that. No barrier to those moves was calculated, so the layer may block more than this shows."]}}, "other_reactions": [{"equation": "MoO₂Cl₂ → its products* (Mo–Cl parted)", "doubts": ["Some of these results are doubtful; see the notes after them."], "r²SCAN+rVV10": {"reaction_energy_eV": -3.55}, "notes_on_the_results": {"doubts": ["No barrier was found.", "That nothing hinders its way from the gas is the learned potential's finding alone.", "The search moved inhibitors by up to 2.3 Å across the face, and the energies include that. No barrier to those moves was calculated, so the layer may block more than this shows."]}}]}, "HfO₂": {"note": "These take the layer as given, though r²SCAN+rVV10 doesn't show it to stay at 400 or 550 °C.", "cell": "1.19 nm², with 129 atoms in the slab and its layer, 1×1 k-points and a cutoff of 540 eV", "doubts": ["Some of these results are doubtful; see the notes after them."], "not_searched": ["The clean face's reaction O–H* + MoO₂Cl₂ → O–MoOCl₂(OH)* wasn't searched here."], "whole_molecule": {"held_by": "bonding of its Mo to the face's O, bonding of its O to the face's Hf and hydrogen bonding of its Cl to the face's H", "shortest_distances_Å": {"its Mo to the face's O": 2.08, "its O to the face's Hf": 2.37}, "height_of_its_Mo_above_the_undisturbed_layer's_highest_heavy_atom_Å": -3.4, "bader_charge_of_the_bound_molecule_e": -0.22, "binding_energy_eV": {"r²SCAN+rVV10": -1.61, "rev-vdW-DF2": -1.21, "optB88-vdW": -1.47, "HSE06-D3(BJ)": -1.74, "spread": "0.53 eV (33%)"}, "vibrations": "estimated", "desorption": {"log10_prefactor_per_second_at_400_C": 18.7, "log10_rate_constant_per_second": {"r²SCAN+rVV10": [3.4, 6.8, 9.0], "rev-vdW-DF2": [7.2, 9.8, 11.4], "optB88-vdW": [4.7, 7.8, 9.8], "HSE06-D3(BJ)": [2.1, 5.8, 8.1], "spread": [5.1, 4.0, 3.3]}}}, "fastest_reaction_by_r²SCAN+rVV10_at_400_C": {"equation": "O–H* + MoO₂Cl₂ → O–MoO₂Cl* + HCl", "sort": "exchange of its Cl with the face's O–H", "lengths_at_its_top_Å": {"O–H, parting": 1.11, "H–Cl, forming": 1.7, "Mo–O, forming": 1.92}, "reaction_energy_with_the_by_product_in_the_gas_eV": {"r²SCAN+rVV10": -0.74, "rev-vdW-DF2": -0.57, "optB88-vdW": -0.72, "HSE06-D3(BJ)": -0.94, "spread": "0.37 eV (50%)"}, "desorption_barrier_of_the_by_product_eV": {"r²SCAN+rVV10": 0.41, "rev-vdW-DF2": 0.37, "optB88-vdW": 0.47, "HSE06-D3(BJ)": 0.44, "spread": "0.10 eV (24%)"}, "vibrations": "calculated and from the clean face and estimated", "log10_prefactor_per_second_at_400_C": 13.2}, "other_reactions": [{"equation": "MoO₂Cl₂ → MoO₂Cl* + Cl*", "doubts": ["Some of these results are doubtful; see the notes after them."], "notes_on_the_results": {"doubts": ["Its top is a constrained structure, and no saddle.", "At 400 °C its product mostly falls back.", "No top was located before its product, and none is given. A constrained structure beyond that product stands in for one in its rates, which would be about the same without it.", "Other bonds changed too, or an inhibitor was pushed up, and the energies include that."]}}, {"equation": "O–[C₃H₉Si]* + MoO₂Cl₂ → O–MoOCl₂(O[C₃H₉Si])*, where the inhibitor's group is in square brackets", "r²SCAN+rVV10": {"reaction_energy_eV": -1.46}}], "notes_on_the_results": {"doubts": ["D3's coefficients for Mo switch near these structures, by a step of about 0.12 eV for each such atom, so HSE06-D3(BJ)'s values are less sure."]}}}, "comparison": {"about": "These are calculated steps on ideal slabs, and no forecast of whether or where a film grows, even where the methods agree. A rule that we built on such steps called 22 of 50 published cases of selective deposition rightly (44%), where always saying “no selectivity” gets 25. What follows comes from the same states as the rates above. The precursor's uptake is how often an empty site gains it for at least a second. Where the bound molecule stays that long, every collision is assumed to count, less any that a calculated saddle before that state turns back. Otherwise it's the collisions times the chance of its likeliest reaction that leaves its central atom there. It has a range where a product can fall back or carry that atom off, or where the whole molecule, if it ignored its neighbours, would fill most sites but leaves within a second, as the further step that uses that state up takes a second or no time. Where r²SCAN+rVV10 has a by-product leave within that second, its calculated exit is the further step, and gives no range. By our own criterion the inhibitor stays where a lone molecule takes the layer's form within 100 s at 100 Pa, and then can't return to the gas within a second. A form that loses an H to a metal, or an acidic one to a bare metallic nitride's N or a metal's adsorbed O (whose hop to the metal is assumed), stays instead unless it's over 0.2 eV uphill in free energy, with that H adsorbed or gone as H₂ at 0.1 Pa, and always where we lack the H's energy. The layer is then taken to be complete, unless heat removes one of its molecules, or takes one over the top of a scission on a metal (other than a β hydrogen's), within a second, which may only thin it, and the precursor then has no rate. Nor has it where a form that wouldn't last crosses such a top, or loses one of two fragments other than H, sooner than it returns to the gas. Otherwise, where no form stays the surface is taken to be clean, though a few molecules may still break there, and where only another form does, whose layer wasn't calculated, the precursor has no rate. A layer is full by our own cut-off on what a further molecule gains, and a missing molecule's site is as it was before the inhibitor came. Further bonds, cross-links and reactions of a molecule's leftover ligands are left out, and only a few sorts of loss were searched. A form that has given off a by-product is assumed not to return, though on a hydroxylated oxide it might, by taking a neighbouring OH's proton.", "the_inhibitor's_fate": {"Cu(110)": {"note": "These leave out a possible way of decomposing, which wasn't searched.", "r²SCAN+rVV10": ["may decompose", "thins or decomposes", "thins or decomposes"], "rev-vdW-DF2": ["may decompose", "doesn't stay", "doesn't stay"], "optB88-vdW": ["may decompose", "doesn't stay", "doesn't stay"]}, "HfO₂": {"r²SCAN+rVV10": ["stays", "thins or decomposes", "thins or decomposes"], "rev-vdW-DF2": ["stays", "thins or decomposes", "thins or decomposes"], "optB88-vdW": ["stays", "thins or decomposes", "thins or decomposes"], "HSE06-D3(BJ)": ["stays", "thins or decomposes", "thins or decomposes"], "ωB97M-V": ["stays", "thins or decomposes", "thins or decomposes"]}}, "log10_of_the_precursor's_uptake_on_Cu(110)_over_that_on_HfO₂": {"without the inhibitor": {"r²SCAN+rVV10": [0.0, 0.0, 0.0], "rev-vdW-DF2": [0.0, "-1.6 to 0.0", "-4.3 to 0.1"], "optB88-vdW": [0.0, "-1.7 to 0.0", "-4.5 to 0.0"], "spread": [0.0, 1.7, 4.5]}}, "at_400_C": {"the inhibitor": "By r²SCAN+rVV10, on Cu(110) the inhibitor thins or decomposes, and on HfO₂ it thins or decomposes. On Cu(110) the layer's form lasts only if the H that it loses is carried off. On Cu(110) heat breaks up a better-held molecule of the layer in very roughly 10^-3 s (C₅H₁₄NSi* → CH₂* + C₄H₁₂NSi*, +1.2 eV), though its fragments may rejoin. What that leaves can differ from the calculated gap. On HfO₂ heat removes a better-held molecule of the layer in about 10^-2 s (C₃H₉OSi* + H* → C₃H₁₀OSi, +2.3 eV). What that leaves can differ from the calculated gap. By rev-vdW-DF2 and optB88-vdW, on Cu(110) it doesn't stay.", "without the inhibitor": "By r²SCAN+rVV10, on Cu(110) the precursor binds by 2.9 eV and stays, and is assumed to be taken up at every collision, which is an upper limit, as any barrier on its way in is left out. On HfO₂ the precursor is taken up by reacting (O–H* + MoO₂Cl₂ → O–MoO₂Cl* + HCl), at very roughly 10^4 s⁻¹. On HfO₂ the top is approximate, so the rate is rough. Its calculated uptake is within tenfold on the two by r²SCAN+rVV10, but left undecided between the two by rev-vdW-DF2 and optB88-vdW. It's over 1 s⁻¹ on both by all 3 methods."}}}